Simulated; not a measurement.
{"formula": "Ba2SrY2Cu2PtO10", "space_group": "C2/m", "property": "infrared spectrum", "method": {"name": "r²SCAN, from the harmonic vibrations at Γ and the Born charges, with those charges from Berry phases, and with the electronic permittivity in HSE06", "program": "dft", "known_error": "In our tests of r²SCAN on 200 measured infrared and Raman lines of 41 crystals, half of the frequencies were within 1.6% and nine in ten within 7%, soft ones worst, but no intensity was compared with a measurement; none of those tests was on a magnet."}, "notes": ["In our tests HSE06's electronic permittivity was 5% below the measured one in MnO, and 7 to 25% below PBEsol+U's in four oxides.", "By symmetry, the optical modes are 14Ag + 10Bg, seen in Raman spectra alone; and 11Au + 16Bu, seen in infrared spectra alone.", "Only a few kinds of bond are examined in naming a mode's motion, so it may also stretch others.", "The lines are at their harmonic, transverse frequencies. Stability away from Γ wasn't calculated. Intensities are areas, averaged over directions and for a mole of the formula as it's written. A relative one has the largest as 100, and is null where symmetry forbids the line. Brackets give the direction of the field that is absorbed. Only the main shares of the kinetic energy are given.", "The values leave out spin–orbit coupling.", "The remaining notes are on the crystal's structure and ground state.", "r²SCAN can choose the wrong magnetic order, or give one to a crystal that really has none."], "caution": "The crystal's structure or ground state is in some doubt; see the notes after the results.", "values": {"infrared_active_lines": 27, "strongest_line_cm-1": 577, "its_intensity_km_per_mol": 2023, "total_intensity_km_per_mol": 11206, "highest_polar_longitudinal_frequency_cm-1": 681, "lines": [{"frequency_cm-1": 65, "symmetry": "Ag", "relative_intensity": null, "raman_active": true, "kinetic_energy": "Ba 100%"}, {"frequency_cm-1": 75, "symmetry": "Bu (⊥ b)", "relative_intensity": 12, "raman_active": false, "kinetic_energy": "Ba 58%"}, {"frequency_cm-1": 84, "symmetry": "Au (∥ b)", "relative_intensity": 0, "raman_active": false, "kinetic_energy": "Ba 30%, Sr 22%, O 18%"}, {"frequency_cm-1": 101, "symmetry": "Bu (⊥ b)", "relative_intensity": 0, "raman_active": false, "kinetic_energy": "Ba 54%, Sr 22%, Y 15%"}, {"frequency_cm-1": 103, "symmetry": "Bg", "relative_intensity": null, "raman_active": true, "kinetic_energy": "Ba 84%"}, {"frequency_cm-1": 118, "symmetry": "Au (∥ b)", "relative_intensity": 13, "raman_active": false, "kinetic_energy": "Pt 44%, Ba 38%"}, {"frequency_cm-1": 125, "symmetry": "Ag", "relative_intensity": null, "raman_active": true, "kinetic_energy": "Cu 73%, Y 16%"}, {"frequency_cm-1": 127, "symmetry": "Bu (⊥ b)", "relative_intensity": 2, "raman_active": false, "kinetic_energy": "Sr 73%"}, {"frequency_cm-1": 136, "symmetry": "Ag", "relative_intensity": null, "raman_active": true, "kinetic_energy": "Ba 82%"}, {"frequency_cm-1": 141, "symmetry": "Bg", "relative_intensity": null, "raman_active": true, "kinetic_energy": "O 56%, Cu 31%"}, {"frequency_cm-1": 144, "symmetry": "Bu (⊥ b)", "relative_intensity": 12, "raman_active": false, "kinetic_energy": "Pt 37%, Sr 22%, Cu 17%"}, {"frequency_cm-1": 148, "symmetry": "Au (∥ b)", "relative_intensity": 4, "raman_active": false, "kinetic_energy": "Sr 51%, Y 39%"}, {"frequency_cm-1": 154, "symmetry": "Bu (⊥ b)", "relative_intensity": 2, "raman_active": false, "kinetic_energy": "Cu 47%, Sr 45%"}, {"frequency_cm-1": 157, "symmetry": "Bg", "relative_intensity": null, "raman_active": true, "kinetic_energy": "O 70%, Cu 24%"}, {"frequency_cm-1": 190, "symmetry": "Ag", "relative_intensity": null, "raman_active": true, "kinetic_energy": "Y 60%, Cu 29%"}, {"frequency_cm-1": 191, "symmetry": "Bu (⊥ b)", "relative_intensity": 14, "raman_active": false, "kinetic_energy": "Y 49%, Pt 22%"}, {"frequency_cm-1": 194, "symmetry": "Au (∥ b)", "relative_intensity": 12, "raman_active": false, "kinetic_energy": "O 33%, Cu 31%, Sr 18%"}, {"frequency_cm-1": 196, "symmetry": "Ag", "relative_intensity": null, "raman_active": true, "kinetic_energy": "Y 61%, Cu 24%"}, {"frequency_cm-1": 198, "symmetry": "Bu (⊥ b)", "relative_intensity": 4, "raman_active": false, "kinetic_energy": "Pt 43%, Y 26%"}, {"frequency_cm-1": 215, "symmetry": "Bg", "relative_intensity": null, "raman_active": true, "kinetic_energy": "O 95%"}, {"frequency_cm-1": 228, "symmetry": "Ag", "relative_intensity": null, "raman_active": true, "kinetic_energy": "O 44%, Y 32%, Cu 24%"}, {"frequency_cm-1": 231, "symmetry": "Bg", "relative_intensity": null, "raman_active": true, "kinetic_energy": "Y 82%, O 17%"}, {"frequency_cm-1": 237, "symmetry": "Au (∥ b)", "relative_intensity": 0, "raman_active": false, "kinetic_energy": "O 62%, Cu 31%"}, {"frequency_cm-1": 275, "symmetry": "Ag", "relative_intensity": null, "raman_active": true, "kinetic_energy": "O 82%, Cu 15%"}, {"frequency_cm-1": 279, "symmetry": "Au (∥ b)", "relative_intensity": 0, "raman_active": false, "kinetic_energy": "O 95%"}, {"frequency_cm-1": 282, "symmetry": "Bg", "relative_intensity": null, "raman_active": true, "kinetic_energy": "O 77%, Cu 22%"}, {"frequency_cm-1": 286, "symmetry": "Bu (⊥ b)", "relative_intensity": 7, "raman_active": false, "kinetic_energy": "Cu 48%, Y 28%"}, {"frequency_cm-1": 290, "symmetry": "Au (∥ b)", "relative_intensity": 8, "raman_active": false, "kinetic_energy": "O 93%"}, {"frequency_cm-1": 293, "symmetry": "Bg", "relative_intensity": null, "raman_active": true, "kinetic_energy": "O 92%", "motion": "stretches Cu–O"}, {"frequency_cm-1": 308, "symmetry": "Ag", "relative_intensity": null, "raman_active": true, "kinetic_energy": "O 77%"}, {"frequency_cm-1": 313, "symmetry": "Au (∥ b)", "relative_intensity": 17, "raman_active": false, "kinetic_energy": "O 93%"}, {"frequency_cm-1": 320, "symmetry": "Bu (⊥ b)", "relative_intensity": 64, "raman_active": false, "kinetic_energy": "O 75%, Y 17%"}, {"frequency_cm-1": 346, "symmetry": "Au (∥ b)", "relative_intensity": 5, "raman_active": false, "kinetic_energy": "O 98%"}, {"frequency_cm-1": 350, "symmetry": "Bg", "relative_intensity": null, "raman_active": true, "kinetic_energy": "O 90%"}, {"frequency_cm-1": 351, "symmetry": "Bu (⊥ b)", "relative_intensity": 73, "raman_active": false, "kinetic_energy": "O 81%"}, {"frequency_cm-1": 366, "symmetry": "Ag", "relative_intensity": null, "raman_active": true, "kinetic_energy": "O 87%"}, {"frequency_cm-1": 403, "symmetry": "Bu (⊥ b)", "relative_intensity": 42, "raman_active": false, "kinetic_energy": "O 90%"}, {"frequency_cm-1": 415, "symmetry": "Bu (⊥ b)", "relative_intensity": 22, "raman_active": false, "kinetic_energy": "O 90%"}, {"frequency_cm-1": 441, "symmetry": "Ag", "relative_intensity": null, "raman_active": true, "kinetic_energy": "O 91%", "motion": "stretches Cu–O"}, {"frequency_cm-1": 447, "symmetry": "Ag", "relative_intensity": null, "raman_active": true, "kinetic_energy": "O 99%"}, {"frequency_cm-1": 463, "symmetry": "Bu (⊥ b)", "relative_intensity": 5, "raman_active": false, "kinetic_energy": "O 94%"}, {"frequency_cm-1": 472, "symmetry": "Au (∥ b)", "relative_intensity": 70, "raman_active": false, "kinetic_energy": "O 87%", "motion": "stretches Cu–O"}, {"frequency_cm-1": 507, "symmetry": "Bg", "relative_intensity": null, "raman_active": true, "kinetic_energy": "O 92%", "motion": "stretches Cu–O"}, {"frequency_cm-1": 512, "symmetry": "Au (∥ b)", "relative_intensity": 39, "raman_active": false, "kinetic_energy": "O 87%", "motion": "stretches Pt–O"}, {"frequency_cm-1": 549, "symmetry": "Bu (⊥ b)", "relative_intensity": 26, "raman_active": false, "kinetic_energy": "O 89%", "motion": "stretches Pt–O"}, {"frequency_cm-1": 557, "symmetry": "Bg", "relative_intensity": null, "raman_active": true, "kinetic_energy": "O 100%", "motion": "stretches Pt–O"}, {"frequency_cm-1": 577, "symmetry": "Bu (⊥ b)", "relative_intensity": 100, "raman_active": false, "kinetic_energy": "O 91%", "motion": "stretches Pt–O"}, {"frequency_cm-1": 595, "symmetry": "Ag", "relative_intensity": null, "raman_active": true, "kinetic_energy": "O 100%", "motion": "stretches Pt–O"}, {"frequency_cm-1": 610, "symmetry": "Bu (⊥ b)", "relative_intensity": 0, "raman_active": false, "kinetic_energy": "O 95%", "motion": "stretches Cu–O"}, {"frequency_cm-1": 610, "symmetry": "Ag", "relative_intensity": null, "raman_active": true, "kinetic_energy": "O 96%", "motion": "stretches Cu–O"}, {"frequency_cm-1": 642, "symmetry": "Ag", "relative_intensity": null, "raman_active": true, "kinetic_energy": "O 100%", "motion": "stretches Pt–O"}]}, "structure": {"cell": {"a": 12.426, "b": 5.737, "c": 7.34, "beta": 105.43}, "sites": [["Ba", "4i", 0.1502, 0, 0.5282], ["Sr", "2a", 0, 0, 0], ["Y", "4i", 0.3099, 0, 0.1253], ["Cu", "4i", 0.4148, 0, 0.8053], ["Pt", "2d", 0, 0.5, 0.5], ["O", "4i", 0.3332, 0, 0.4518], ["O", "8j", 0.0187, 0.2754, 0.7211], ["O", "8j", 0.1755, 0.2637, 0.1205]], "relaxed_in": "r²SCAN", "starting_structure": "a calculated one from the Materials Project"}, "ground_state": {"method": "r²SCAN", "program": "dft", "energy_above_hull_meV_per_atom": 0, "magnetic_order": "antiferromagnetic"}, "notes_on_the_results": {"notes": ["The Born charges, as means over directions and each element's atoms, are 2.91 for Ba, 2.81 for Sr, 3.77 for Y, 1.62 for Cu, 2.22 for Pt and −2.16 for O. A line's dipole needn't follow from the mean Born charges, since their principal values run from 2.21 to 3.33 for Ba, from 0.79 to 2.61 for Cu, from 1.48 to 2.95 for Pt and from −3.27 to −1.50 for O.", "The remaining notes are on the crystal's structure and ground state.", "Without a U, the gap in r²SCAN of a compound with moments on an open d shell can be several times too narrow."]}, "run_times": {"this_property": ["r²SCAN finite-difference Γ-point phonons with their ground state (18 atoms, 72 k-points, spin-polarised): 7.0 min on 16 vCPUs (AMD EPYC).", "r²SCAN single point with Berry-phase polarisation, 33 runs (18 atoms, 100 k-points, spin-polarised): 14 to 37 s each on 16 vCPUs (AMD EPYC), summing to 14 min.", "HSE06 single point (18 atoms, 3×3×3 k-mesh, spin-polarised): 46 s on 16 vCPUs (AMD EPYC).", "HSE06 DFPT permittivity and Born charges with their ground state (18 atoms, 3×3×3 k-mesh, further k-points of its own for the field's response, spin-polarised): 6.8 min on 32 vCPUs (AMD EPYC).", "Together these used 9.4 vCPU-hours."]}}